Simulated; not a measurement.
{"molecule": "TeO2F", "what": "The cross section and rate for the ionisation of fluorodioxotellurium by electrons, with its polarisability, in the gas", "formula": "FO2Te", "about": "Each species is calculated as one molecule in vacuum, in its lowest form found. Molecules are chosen to fill series, and some have never been made.", "series": ["The ions of MO2F, in the gas", "The ions of TeO2X, in the gas", "The ions of TeOₙF, in the gas", "The ions of TeO2Fₙ, in the gas"], "method": {"structure": "The lowest form found of the neutral, a doublet, from starts that the learned potential OrbMol-v2 proposed. It was relaxed in ωB97X-D3(BJ), in PySCF.", "cross_section": "The binary-encounter-Bethe (BEB) model of Kim and Rudd (Phys. Rev. A 50, 3954), a formula with no fitted constant, on the binding and kinetic energies of Hartree–Fock orbitals from PySCF 2.15.1. Those are in def2-TZVP. The level with the largest share (83%) of the orbital that ωB97X-D3(BJ)'s ion lacks is moved to ωB97M-V's vertical ionisation energy, as is any that lies above that, and the others keep Hartree–Fock's energies, which are often too deep. The rates depend strongly on those levels, so they're rougher than the peak. It's the total over all the ions that a collision gives, but leaves out excitation followed by autoionisation. Orbitals of like energies are listed together. Atoms beyond Ne have that basis uncontracted, and SBKJC core potentials, after Huo and Kim (Chem. Phys. Lett. 319, 576). Ionisation from those cores is left out.", "on_G₀W₀'s_levels": "The same sum, on ωB97X-D3(BJ)'s orbitals in that basis, with their binding energies from PySCF's G₀W₀ (density-fitted, by analytic continuation), and with no level moved. Each estimates a band of the photoelectron spectrum, without spin–orbit coupling, though beyond about 20 eV a real band often breaks up into satellites. Levels that DFT puts deeper than 40 eV only keep DFT's energies, and are marked so. A level's make-up is Löwdin's, in the free atoms' orbitals. Each spin has levels of its own, which only roughly stand for the ion's multiplets.", "dipole_and_polarisability": "ωB97M-V without its VV10 term, in PySCF, with all electrons in x2c-TZVPPall and diffuse functions. The polarisability is the electronic part alone, from the dipole in small static fields."}, "checks_against_measurements": ["On 13 measured peak cross sections of main-group molecules (etchants, CO2 and halides of Si, Ga, Ge and Sn), BEB on Hartree–Fock's levels is off by a mean of 1.54 Å² (20.6%), and it misses the limits that were set beforehand (20% in values, 50% in their differences, and 85% of those with the right sign). Its mean signed error is -9.8%, and its largest is 3.71 Å². Its differences between related molecules are 38% off, and 10 of the 11 that are clearly not zero have the right sign. On those 13, BEB on G₀W₀'s levels is off by 22.7%, and misses the limits too. On 7 more (alcohols, oxides of nitrogen and C2H2), which are too few to judge, the two are off by 12.5% and 20.6%, or 16.1% and 19.5% with a rough value for SiMe4.", "The rates, and the cross sections away from the peak, aren't checked.", "On 240 measured photoelectron bands up to 20 eV, of 50 small closed-shell molecules with no metal (matched in order), G₀W₀ is off by a mean of 0.24 eV (1.6%) and at most 1.0 eV, which passes the limit of 3% that was set beforehand. On 58 measured first bands of closed shells, many with heavy atoms, G₀W₀ is off by a mean of 0.15 eV (1.3%) and at most 0.5 eV, which passes the limit of 3% that was set beforehand. Radicals' aren't checked.", "On 16 measured polarisabilities (of hydrides, halides, three metallocenes and OsO4), ωB97M-V is off by a mean of 0.31 Å³ (3.6%), which passes the limit of 6% that was set beforehand, as do its trends. It had no case like this one, so this counts as unchecked."], "vertical_ionisation_energy_eV": {"ωB97M-V": 11.12, "PBE0-D3(BJ)": 11.04, "r²SCAN-D4": 11.04, "B2GP-PLYP-D3(BJ)": 11.31, "CCSD(T)": 11.28}, "Hartree–Fock_orbitals_[binding_eV,kinetic_eV,electrons]": [[12.3, 50.0, 1, "moved to the ionisation energy"], [12.5, 50.6, 1], [13.2, 57.1, 2], [14.0, 50.5, 2], [15.1, 61.4, 1], [15.7, 53.3, 1], [16.2, 60.8, 1], [16.6, 63.4, 1], [18.4, 70.5, 3], [18.4, 77.8, 2], [18.9, 66.5, 1], [19.4, 64.7, 1], [23.2, 46.4, 2], [33.6, 75.1, 1], [35.1, 67.8, 2], [38.5, 77.6, 1], [43.4, 101.6, 2], [560.7, 794.7, 4], [715.9, 1013.5, 2]], "BEB_cross_section_Å²": {"12 eV": 0.0338, "15 eV": 0.363, "20 eV": 1.47, "30 eV": 3.66, "50 eV": 5.87, "70 eV": 6.69, "100 eV": 6.93, "200 eV": 6.02, "500 eV": 3.8, "1000 eV": 2.37}, "its_peak": {"eV": 96, "Å²": 6.93}, "BEB_rate_coefficient_for_Maxwellian_electrons_m³_per_s": {"kT = 2 eV": {"value": 5.3e-17, "with_the_methods'_highest_and_lowest_ionisation_energies": [5.1e-17, 5.4e-17]}, "kT = 3 eV": {"value": 6.1e-16, "with_the_methods'_highest_and_lowest_ionisation_energies": [5.9e-16, 6.2e-16]}, "kT = 5 eV": {"value": 5.3e-15, "with_the_methods'_highest_and_lowest_ionisation_energies": [5.3e-15, 5.4e-15]}, "kT = 10 eV": {"value": 3.5e-14, "with_the_methods'_highest_and_lowest_ionisation_energies": [3.5e-14, 3.5e-14]}}, "on_G₀W₀'s_levels": {"G₀W₀_levels_[binding_eV,kinetic_eV,electrons,make-up]": [[11.3, 57.9, 2, "79% O 2p"], [11.8, 60.3, 2, "89% O 2p"], [12.9, 54.2, 2, "62% O 2p"], [13.2, 63.1, 1, "82% O 2p"], [13.9, 66.9, 1, "85% O 2p"], [14.3, 62.6, 1, "54% O 2p, 28% F 2p"], [14.7, 67.9, 1, "48% O 2p, 39% F 2p"], [15.6, 77.3, 1, "64% F 2p, 35% O 2p"], [15.9, 75.6, 1, "83% F 2p"], [16.1, 66.2, 2, "57% F 2p, 24% O 2p"], [16.3, 60.7, 1, "51% O 2p, 31% F 2p"], [16.7, 63.3, 2, "52% F 2p, 23% O 2p"], [20.8, 46.1, 2, "42% Te 5s"], [29.0, 76.7, 1, "85% O 2s"], [29.7, 72.5, 1, "78% O 2s"], [30.4, 64.1, 1, "68% O 2s"], [32.0, 73.6, 1, "79% O 2s"], [37.0, 100.3, 2, "87% F 2s"], [524.2, 793.9, 4, "100% O 1s", "DFT's"], [674.0, 1012.9, 2, "100% F 1s", "DFT's"]], "BEB_cross_section_Å²": {"12 eV": 0.0534, "15 eV": 0.632, "20 eV": 2.18, "30 eV": 4.7, "50 eV": 7.17, "70 eV": 8.0, "100 eV": 8.18, "200 eV": 7.0, "500 eV": 4.37, "1000 eV": 2.71}, "its_peak": {"eV": 92, "Å²": 8.2}, "BEB_rate_coefficient_for_Maxwellian_electrons_m³_per_s": {"kT = 2 eV": 8.8e-17, "kT = 3 eV": 9.4e-16, "kT = 5 eV": 7.6e-15, "kT = 10 eV": 4.6e-14}, "agreement": "Its first level, at 11.27 eV, is 1% above ωB97M-V's vertical ionisation energy. Its peak is 18% above that on Hartree–Fock's levels, and its rate at kT = 3 eV is 55% above theirs."}, "in_ωB97M-V": {"dipole_moment_D": 3.92, "mean_polarisability_Å³": 6.42}, "atoms_in_ωB97X-D3(BJ)_Å": "Te 0.000 0.000 0.000; O 1.452 -0.835 -0.545; O 0.681 1.761 0.372; F -0.110 -0.528 1.808", "run_times": ["ωB97X-D3(BJ) relaxations of a neutral species, with its vibrations, and its single points in four functionals and with spin–orbit coupling, and its ions at that structure, its Hartree–Fock orbitals and its dipole in small fields, in PySCF (4 atoms): 463 s on 4 vCPUs (AMD EPYC).", "ωB97X-D3(BJ) single points of a neutral and its cation, with the neutral's Hartree–Fock orbitals and G0W0 levels, in PySCF (4 atoms): 42 s on 4 vCPUs (AMD EPYC)."]}